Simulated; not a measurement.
{"formula": "Nb2O5", "space_group": "C2/m", "property": "quasiparticle band gap", "method": {"name": "G₀W₀ from r²SCAN, without phonons or spin–orbit coupling, but for the values that name the coupling", "program": "dft", "known_error": "In our tests on 47 oxides of early transition metals, G₀W₀ from r²SCAN was nearly always too wide: by 0.3 eV on average against ten band gaps, and by 1.2 against 37 edges of absorption. With Ti, V or Cr that is probably partly because our basis is incomplete."}, "notes": ["For the gap with spin–orbit coupling, each band edge is moved as the coupling moves it in r²SCAN.", "Excitons absorb light below this gap: by some tens of meV in a covalent semiconductor, by up to several tenths of an eV in an oxide, and by 1 to 4 eV where molecular ions or separate groups, such as NO₂⁻ or VO₄³⁻, hold them.", "The DFT code gives the quasiparticle levels, and our own scripts extrapolate them in plane waves and k-points and interpolate them onto a denser mesh of k-points.", "Coordinates of k are in the reciprocal axes of the conventional cell."], "caution": "The crystal's structure or ground state is in some doubt; see the notes after the results.", "structure": {"cell": {"a": 12.895, "b": 3.824, "c": 3.983, "beta": 90.7}, "sites": [["Nb", "4i", 0.1463, 0, 0.0664], ["O", "2a", 0, 0, 0], ["O", "4i", 0.1487, 0, 0.512], ["O", "4i", 0.3152, 0, 0.996]], "relaxed_in": "r²SCAN", "starting_structure": "a calculated one from the Materials Project"}, "values": {"band_gap_eV": 4.09, "gap_type": "indirect", "valence_top_at": "zone-boundary point k = (0.5, 0.5, −0.5)", "conduction_bottom_at": "zone-boundary point k = (1, 0, 0)", "least_direct_gap_eV": 4.73, "least_direct_gap_at": "zone-boundary point k = (0.5, 0.5, −0.5)", "numerical_error_eV": 0.08, "quasiparticle_weight_at_valence_top": 0.74, "quasiparticle_weight_at_conduction_bottom": 0.79, "gap_between_the_same_states_in_r²SCAN_eV": 2.73, "gap_between_the_same_states_with_bare_exchange_eV": 13.0, "band_gap_with_spin_orbit_eV": 4.09, "least_direct_gap_with_spin_orbit_eV": 4.73}, "measured": ["Measured on Nb2O5 (amorphous): band gap 3.4 eV.", "Measured on Nb2O5 (orthorhombic T-phase, Pbam): band gap 3.42 eV (powder, UV-vis spectroscopy).", "Measured on Nb2O5 (orthorhombic, Pbam): band gap 3.5 eV.", "Measured on Nb2O5 (phase not stated): band gap 3.41 eV."], "ground_state": {"method": "r²SCAN", "program": "dft", "energy_above_hull_meV_per_atom": 8, "band_gap_eV": 2.73, "magnetic_order": "none"}, "notes_on_the_results": {"notes": ["On 72 k-points, with the screening and the empty bands cut off at 100 eV, G₀W₀'s gap is an unconverged 3.81 eV. Extrapolating the mesh, from 36 and 72 points, changes that by −0.01 eV. Extrapolating the basis, by runs with harder PAW files and cutoffs of up to 260 eV on a coarser mesh, and by a remainder that is fitted to higher cutoffs in small cells, changes it by +0.29 eV. The numerical error is about ±0.08 eV, mostly from the basis.", "Spin–orbit coupling changes r²SCAN's gap by under 0.02 eV.", "The remaining notes are on the crystal's structure and ground state.", "The crystal lies 8 meV per atom above another structure of this formula, a measured one (COD 1528678) in space group C2/c."]}, "run_times": {"this_property": ["G₀W₀@r²SCAN quasiparticle energies with their ground state, 6 runs (7 atoms): from 7 s (2×2×2 k-mesh, 251 bands, 100 eV screening cutoff) to 32 s (2×2×2 k-mesh, 963 bands, 260 eV screening cutoff) on 4 vCPUs (AMD EPYC), summing to 1.9 min.", "r²SCAN single point with band energies (7 atoms, 100 k-points, bands at 27 k-points): 6 s on 4 vCPUs (AMD EPYC).", "r²SCAN+SOC single point with band energies (7 atoms, 100 k-points, with a search for the band edges over many further k-points): 4 s on 16 vCPUs (AMD EPYC).", "Together these used 9.0 vCPU-minutes."]}}